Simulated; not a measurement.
{"formula": "Y4Pd12Ga", "space_group": "Im-3m", "property": "plasma frequency and Fermi velocity", "method": {"name": "r²SCAN", "program": "The DFT code and BoltzTraP2 26.3.1", "known_error": "In our tests on 28 metals, its plasma frequencies missed the measured ones by 13% in the median and were mostly too high, most of all in the magnets Fe and FeSn, at 1.7 and 2.6 times the measured."}, "notes": ["BoltzTraP2 interpolated the bands from 195 irreducible k-points. The sums over the Fermi surface are at 300 K, without spin–orbit coupling. The plasma frequency is Drude's, unscreened. All electrons are taken to have one mean free path λ, which isn't calculated. Correlations that make electrons heavier are left out."], "structure": {"cell": {"a": 8.392}, "sites": [["Y", "8c", 0.25, 0.25, 0.25], ["Pd", "12d", 0.25, 0, 0.5], ["Pd", "12e", 0.2859, 0, 0], ["Ga", "2a", 0, 0, 0]], "relaxed_in": "r²SCAN", "starting_structure": "a calculated one from the Alexandria database"}, "values": {"plasma_frequency_eV": 3.27, "rms_fermi_velocity_1e5_m_per_s": 7.67, "resistivity_times_mean_free_path_1e-16_ohm_m2": 35.8}, "ground_state": {"method": "r²SCAN", "program": "dft", "energy_above_hull_meV_per_atom": 0, "magnetic_order": "none"}, "notes_on_the_results": {"notes": ["On their own k-mesh, these sums have 0.12 states per eV and atom at the Fermi level."]}, "run_times": {"this_property": ["r²SCAN single point with band energies (17 atoms, 6×6×6 k-mesh, bands at 20 k-points): 20 s on 4 vCPUs (AMD EPYC).", "r²SCAN single point with band energies, 6 runs (17 atoms, 6×6×6 k-mesh): from 9 s (bands at 35 k-points) to 56 s (bands at 320 k-points) on 16 vCPUs, summing to 2.8 min.", "BoltzTraP2, band interpolation and Boltzmann transport, 4 runs (17 atoms, 6 bands): from 6 s (20 irreducible k-points) to 7 s (35 irreducible k-points) on 4 vCPUs (AMD EPYC), summing to 25 s.", "Together these used 48 vCPU-minutes."]}}